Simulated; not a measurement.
{"formula": "BaTe4O9", "space_group": "C2/c", "property": "the electronic and static permittivities, Born charges and optical vibrations at Γ", "method": {"name": "the dielectric response, starting from the crystal as relaxed in HSE06", "program": "our DFT code", "run_in": "HSE06", "by_quantity": ["birefringence: HSE06, of the electrons alone, at long wavelengths; in size", "refractive index: HSE06, of the electrons alone, at long wavelengths"], "in_general": "Perturbation theory gives the electronic permittivity and, except in most magnets, the Born charges. Where it can't take the ground state's functional, another stands in. Harmonic vibrations give the ions' part. Against measurements, r²SCAN's electronic permittivity was typically 5% off (HSE06's 2%), at worst 31% high or 66% low, and the top frequency 3%. Across 120 crystals, r²SCAN's static permittivity was typically 4% off below 20, and 21% above. Our DFT code gives the electrons' response and force constants. A repeat uses VASP. Our own scripts take slopes where runs give only forces or Berry phases, impose symmetry and sum rules, find the modes, and apply Gonze and Lee's formulas.", "caveats": ["Those differ slightly, which adds to the error of any difference between the runs, and can by itself fail a check."]}, "caution": "Some of these results are doubtful; see the notes after them.", "values": {"electronic_permittivity": 3.76, "static_permittivity": 16.9, "refractive_index": 1.94, "birefringence": 0.181, "lowest_optical_vibration_at_Γ_in_cm⁻¹": 21, "highest_vibration_at_Γ_without_the_longitudinal_shift_in_cm⁻¹": 813, "highest_vibration_at_Γ_with_the_longitudinal_shift_in_cm⁻¹": 814}, "structure": {"cell": {"a": 19.999, "b": 4.573, "c": 23.236, "beta": 112.92}, "sites": [["Ba", "8f", 0.2081, 0.2165, 0.1588], ["Te", "8f", 0.0437, 0.3233, 0.6544], ["Te", "8f", 0.0818, 0.3561, 0.5074], ["Te", "8f", 0.1161, 0.171, 0.2821], ["Te", "8f", 0.1965, 0.0221, 0.451], ["O", "8f", 0.0052, 0.5053, 0.0568], ["O", "8f", 0.0632, 0.2873, 0.183], ["O", "8f", 0.0941, 0.211, 0.7467], ["O", "8f", 0.1147, 0.2671, 0.4361], ["O", "8f", 0.1268, 0.2649, 0.6403], ["O", "8f", 0.1338, 0.3077, 0.0321], ["O", "8f", 0.1691, 0.0547, 0.8618], ["O", "8f", 0.2039, 0.2353, 0.2763], ["O", "8f", 0.2381, 0.1831, 0.5496]], "relaxed_in": "HSE06", "starting_structure": "a measured one from the Crystallography Open Database"}, "notes_on_the_results": {"notes": ["Our DFT code calculated the response to a field and the vibrations at Γ by perturbation theory in HSE06, for the relaxed crystal. The field's k-mesh was a little too coarse. So the response is corrected by two thirds of the change that r²SCAN shows from that mesh to a converged one, since HSE06's electronic permittivity changed by about that share in our tests. Uncorrected, its mean is 3.74.", "Electronic permittivity ε∞, with the ions held: 3.51 along b, and from 3.56 to 4.22 in the plane of a and c, with a mean of 3.76. Well below the gap and above the vibrations, the mean gives a refractive index of 1.940, and the birefringence is 0.181.", "Born charges in e, as means over directions, with their range over an element's sites: Ba +2.77, Te +4.08 to +4.14, O −2.60 to −1.72.", "Static permittivity, with the ions free and the cell held: 9.09 along b, and from 11.3 to 30.4 in the plane of a and c, with a mean of 16.9. Of the 13.2 that the ions add to the mean, 2.41 comes from the vibration at 249 cm⁻¹ (kinetic energy 81% O and 19% Te), 1.29 from that at 102 cm⁻¹ (54% Te, 27% O and 19% Ba) and 1.12 from that at 110 cm⁻¹ (62% Te and 38% O). The lowest vibration that adds 0.1 or more is at 37 cm⁻¹ (77% Te and 20% O), and adds 0.17. The polar vibrations' mean frequency, weighted by what each adds and taken over inverse squares, is 108 cm⁻¹.", "Optical vibrations at Γ, without the longitudinal shift, run from 21 to 813 cm⁻¹, and number 165. The lowest one's kinetic energy is 73% Te and 19% O, and the highest one's 90% O and 10% Te. With the field that a long polar wave brings, the highest frequency in any direction is 814 cm⁻¹."], "on_the_method": {"caveats": ["Our DFT code calculated the response to a field and the vibrations at Γ by perturbation theory in HSE06, for the relaxed crystal. The field's k-mesh was a little too coarse. So the response is corrected by two thirds of the change that r²SCAN shows from that mesh to a converged one, since HSE06's electronic permittivity changed by about that share in our tests."]}}, "run_times": {"this_calculation": ["Our DFT code, HSE06 DFPT Γ-point phonons with their ground state (56 atoms, 12 k-points): 1.8 h on 32 vCPUs (AMD EPYC).", "Our DFT code, HSE06 single point (56 atoms, 5 k-points): 40 s on 16 vCPUs (AMD EPYC).", "Our DFT code, HSE06 DFPT permittivity and Born charges with their ground state (56 atoms, 5 k-points): 30 min on 32 vCPUs (AMD EPYC).", "Our DFT code, r²SCAN DFPT permittivity and Born charges with their ground state (56 atoms, 5 k-points): 3.7 min on 16 vCPUs (AMD EPYC).", "Our DFT code, r²SCAN DFPT permittivity and Born charges with their ground state (56 atoms, 12 k-points, further k-points of its own for the field's response): 74 s on 16 vCPUs (AMD EPYC).", "Together these used 74 vCPU-hours."]}}